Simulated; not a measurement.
{"formula": "SrPdGa3", "space_group": "Cmcm", "property": "plasma frequency and Fermi velocity", "method": {"name": "r²SCAN", "program": "The DFT code and BoltzTraP2 26.3.1", "known_error": "In our tests on 28 metals, its plasma frequencies missed the measured ones by 13% in the median and were mostly too high, most of all in the magnets Fe and FeSn, at 1.7 and 2.6 times the measured."}, "notes": ["BoltzTraP2 interpolated the bands from 1184 irreducible k-points. The sums over the Fermi surface are at 300 K, without spin–orbit coupling. The plasma frequency is Drude's, unscreened. All electrons are taken to have one mean free path λ, which isn't calculated. Correlations that make electrons heavier are left out."], "structure": {"cell": {"a": 6.437, "b": 10.433, "c": 6}, "sites": [["Sr", "4c", 0, 0.2356, 0.25], ["Pd", "4c", 0, 0.901, 0.25], ["Ga", "4c", 0, 0.6595, 0.25], ["Ga", "8e", 0.2799, 0, 0]], "relaxed_in": "r²SCAN", "starting_structure": "a calculated one from the Materials Project"}, "values": {"plasma_frequency_eV": 4.04, "rms_fermi_velocity_1e5_m_per_s": 6.78, "resistivity_times_mean_free_path_1e-16_ohm_m2": 21.8, "lowest_plasma_frequency_eV": 3.63, "highest_plasma_frequency_eV": 4.39, "resistivity_times_mean_free_path_along_best_axis_1e-16_ohm_m2": 19.4, "resistivity_times_mean_free_path_along_worst_axis_1e-16_ohm_m2": 26.6}, "ground_state": {"method": "r²SCAN", "program": "dft", "energy_above_hull_meV_per_atom": 0, "magnetic_order": "none"}, "notes_on_the_results": {"notes": ["The plasma frequency is 4.39 eV along c, 4.06 along a and 3.63 along b, with a root mean square of 4.04.", "The resistivity times λ is 19.4 × 10⁻¹⁶ Ω m² along c, 20.6 along a and 26.6 along b, with a harmonic mean of 21.8."]}, "run_times": {"this_property": ["r²SCAN single point with band energies, 7 runs (10 atoms, 240 k-points): from 6 s (bands at 80 k-points) to 81 s (bands at 1,184 k-points) on 16 vCPUs, summing to 3.8 min.", "BoltzTraP2, band interpolation and Boltzmann transport, 4 runs (10 atoms, 6 bands): from 6 s (80 irreducible k-points) to 11 s (1,184 irreducible k-points) on 4 vCPUs (Intel Xeon), summing to 31 s.", "Together these used 63 vCPU-minutes."]}}